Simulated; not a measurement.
{"material": "amorphous B₅₆Si₄₄ at 1.993 g/cm³", "family": "covalent amorphous films", "design": {"base": "B", "second": "Si", "second_percent": 44, "third": null, "third_percent": 0, "fourth": null, "fourth_percent": 0, "packing": 84}, "nominal_atomic_percent": {"B": 56.0, "Si": 44.0}, "method": "One cell of this glass, which learned potentials quenched from the melt and DFT then relaxed. One cell's values scatter about the glass's. Springs hindered gas molecules from forming while it was hot, and where there is Si they also hinder any O from bonding to C or H. The density is an input. So fast a quench leaves far more dangling bonds than a real film has, and the composition may really crystallise or unmix. VASP then calculated the cells in r²SCAN+rVV10 at one k-point, without spin. A cell counts as relaxed if no force is over 0.15 eV/Å. A learned potential proposes how the ions follow a strain or a field, and directions in which it slides are pinned. That can leave one cell's modulus a fifth too high. The moduli are Voigt's averages, an upper bound. Neighbours are counted within 0.4 Å of the sum of their covalent radii but not across four-membered rings, and their means are over the atoms other than hydrogen. The mean bond length averages each kind of bond's median, and leaves out bonds to hydrogen. The formation energy is from the elements' crystals and molecules, whose runs had their own cutoff and k-meshes, with no correction. The electrons' responses are plain r²SCAN's. The spectrum is of independent electrons on a finer mesh, with the empty bands raised by HSE06's shift. The index is at 633 nm, from ε∞ in a finite field, with that spectrum's dispersion. A defect's absorption can pull a cell's index below √ε∞.", "check_against_measurements": {"summary": "Against measurements on deposited films, at their measured densities, this method's mean error, and its root-mean-square error in a change, were: Young's modulus 15% high and 31% (9 cases, and 4 with no value); index 31% high and 76% (10 cases, and 7 with no value); dielectric constant κ 4% low and 23% (13 cases, and 1 with no value). Over amorphous materials of all sorts, they were 1% high and 2% for 50 bond lengths, and 1% high and 13% for 53 coordination numbers. The index did no better than predicting no change. No formation energy or thermal conductivity was compared.", "properties": {"Young's modulus": {"bar": "missed, with an error in a change of 31%, against a bar of 22% and 143% for predicting no change", "least_change_taken_as_resolved": "37%"}, "dielectric constant κ": {"bar": "missed, with an error in a change of 23%, against a bar of 15% and 40% for predicting no change", "least_change_taken_as_resolved": "27%"}, "mean bond length": {"bar": "missed, with an error in a change of 2.7% among films, against a bar of 2% and 22% for predicting no change", "least_change_taken_as_resolved": "4%"}, "mean coordination number": {"bar": "missed, with an error in a change of 13% (15% among films), against a bar of 10% and 69% for predicting no change", "least_change_taken_as_resolved": "17%"}}, "failed": {"refractive index": "an error in a change of 76%, against a bar of 3.5% and 18% for predicting no change"}}, "atoms_in_the_cell": {"B": 56, "Si": 44}, "density_g_per_cm3": 1.993, "youngs_modulus_gpa": 118.276, "mean_coordination": 4.94, "mean_bond_length_angstrom": 2.011, "formation_energy_ev_per_atom": 0.375, "pressure_gpa": -4.206, "bulk_modulus_gpa": 67.007, "shear_modulus_gpa": 49.044, "hse06_gap_between_levels_at_gamma_ev": 0.343, "failures": ["It gave no response to a field. The electrons didn't reach self-consistency."], "structure_from_the_learned_potential": {"cubic_cell_side_angstrom": 11.533, "positions_angstrom": {"B": [[7.576, 1.457, 6.116], [3.159, 5.143, 4.589], [8.566, 1.109, 7.722], [5.654, 3.829, 4.101], [6.2, 0.904, 0.696], [10.282, 0.985, 7.166], [5.327, 9.734, 5.523], [8.33, 4.047, 7.378], [10.097, 1.959, 4.333], [10.789, 2.031, 2.772], [7.487, 3.236, 6.118], [7.543, 2.466, 7.685], [2.359, 3.086, 7.113], [5.478, 5.412, 6.464], [2.986, 4.675, 7.549], [4.738, 11.067, 6.423], [10.245, 3.521, 5.067], [0.634, 10.138, 6.814], [3.926, 3.597, 3.929], [4.591, 3.882, 6.727], [8.719, 1.001, 4.736], [8.839, 0.22, 6.275], [2.343, 9.657, 6.947], [1.661, 11.508, 7.099], [10.071, 3.648, 6.826], [3.724, 9.724, 5.962], [9.664, 7.535, 5.846], [0.096, 0.026, 7.835], [10.307, 0.605, 5.396], [2.291, 2.573, 8.734], [5.222, 9.028, 0.775], [8.816, 4.262, 5.676], [6.075, 5.418, 4.833], [10.944, 2.166, 5.976], [5.811, 0.184, 3.545], [6.676, 9.91, 8.87], [4.959, 0.753, 2.143], [9.603, 9.125, 5.3], [4.525, 6.302, 5.071], [3.261, 11.099, 7.02], [3.71, 5.366, 6.288], [7.898, 0.346, 1.265], [6.051, 3.923, 5.757], [3.92, 3.191, 8.271], [4.682, 5.194, 3.629], [8.499, 2.794, 4.631], [8.142, 9.572, 4.406], [9.245, 8.89, 7.069], [6.929, 9.289, 5.654], [7.488, 9.359, 7.375], [3.271, 3.701, 5.614], [4.767, 2.835, 5.304], [1.567, 4.13, 8.344], [6.466, 10.003, 3.991], [6.664, 1.267, 2.277], [8.437, 10.137, 6.138]], "Si": [[6.974, 5.636, 7.889], [5.926, 8.568, 2.632], [6.425, 4.683, 11.379], [11.52, 6.651, 6.081], [3.887, 3.63, 0.362], [0.239, 9.55, 2.938], [3.767, 6.822, 10.038], [3.802, 7.567, 0.831], [4.709, 10.943, 0.58], [11.417, 0.607, 11.147], [1.378, 1.697, 5.869], [7.777, 7.46, 6.81], [8.154, 6.073, 4.87], [9.989, 10.45, 10.401], [5.789, 2.436, 10.979], [1.009, 8.211, 7.63], [11.477, 4.785, 7.502], [10.729, 9.546, 8.299], [1.51, 0.797, 9.337], [6.176, 6.534, 9.961], [8.398, 9.928, 0.603], [7.513, 4.98, 1.771], [5.63, 1.005, 5.402], [3.338, 10.916, 10.041], [9.342, 8.924, 2.627], [4.782, 5.536, 1.615], [11.19, 10.321, 5.078], [2.857, 8.782, 8.973], [9.771, 1.349, 1.169], [5.163, 11.301, 8.487], [8.182, 11.184, 9.012], [6.6, 8.854, 10.737], [7.868, 11.45, 3.318], [2.161, 7.927, 2.832], [0.029, 3.886, 3.553], [3.07, 4.448, 9.706], [1.353, 5.945, 4.051], [5.701, 2.14, 8.645], [0.327, 0.202, 1.915], [7.889, 7.061, 2.772], [7.198, 3.055, 3.085], [1.424, 1.86, 3.338], [4.176, 8.207, 4.361], [3.565, 2.309, 2.397]]}}, "structure_relaxed_by_dft": {"cubic_cell_side_angstrom": 11.533, "positions_angstrom": {"B": [[7.562, 1.441, 6.149], [3.179, 5.178, 4.597], [8.548, 1.071, 7.758], [5.672, 3.851, 4.117], [6.178, 0.897, 0.705], [10.229, 0.944, 7.158], [5.34, 10.519, 5.187], [8.386, 3.984, 7.407], [10.108, 1.909, 4.332], [10.854, 1.868, 2.787], [7.503, 3.216, 6.129], [7.524, 2.444, 7.686], [2.397, 3.071, 7.095], [5.498, 5.407, 6.506], [2.977, 4.748, 7.597], [4.594, 11.256, 6.519], [10.273, 3.479, 5.066], [0.616, 10.008, 6.824], [3.934, 3.619, 3.933], [4.584, 3.905, 6.729], [8.71, 1.016, 4.766], [8.815, 0.216, 6.278], [2.364, 9.722, 6.998], [1.563, 11.366, 7.414], [10.096, 3.594, 6.823], [3.742, 9.884, 5.83], [9.627, 7.504, 5.84], [11.405, 11.359, 7.68], [10.289, 0.551, 5.415], [2.348, 2.557, 8.7], [5.238, 9.0, 0.841], [8.839, 4.232, 5.685], [6.085, 5.433, 4.869], [10.957, 2.112, 6.001], [5.743, 0.076, 3.604], [6.671, 9.866, 8.867], [4.928, 0.749, 2.19], [9.58, 9.09, 5.263], [4.543, 6.337, 5.104], [2.976, 11.336, 6.579], [3.726, 5.386, 6.304], [7.884, 0.36, 1.286], [6.071, 3.926, 5.792], [3.945, 3.181, 8.277], [4.703, 5.227, 3.643], [8.525, 2.81, 4.618], [8.154, 9.675, 4.406], [9.176, 8.853, 7.032], [6.853, 9.632, 5.626], [7.359, 9.27, 7.269], [3.278, 3.747, 5.619], [4.777, 2.877, 5.295], [1.581, 4.121, 8.354], [6.509, 10.012, 3.95], [6.609, 1.315, 2.283], [8.436, 10.13, 6.154]], "Si": [[7.021, 5.548, 7.977], [5.901, 8.541, 2.7], [6.48, 4.678, 11.338], [11.51, 6.634, 6.054], [3.848, 3.636, 0.373], [0.264, 9.52, 2.921], [3.834, 6.818, 9.982], [3.821, 7.538, 0.793], [4.746, 10.907, 0.604], [11.444, 0.575, 11.084], [1.442, 1.672, 5.912], [7.812, 7.36, 6.917], [8.164, 6.041, 4.899], [9.994, 10.408, 10.402], [5.757, 2.466, 11.008], [1.002, 8.111, 7.668], [0.004, 4.727, 7.418], [10.646, 9.413, 8.3], [1.682, 0.796, 9.377], [6.228, 6.57, 9.988], [8.428, 9.918, 0.617], [7.514, 5.004, 1.731], [5.664, 1.085, 5.461], [3.431, 10.882, 10.068], [9.365, 8.874, 2.587], [4.836, 5.533, 1.618], [11.185, 10.272, 5.073], [2.949, 8.771, 8.879], [9.793, 1.344, 1.133], [5.21, 11.285, 8.534], [8.174, 11.147, 9.012], [6.629, 8.852, 10.757], [7.857, 11.511, 3.32], [2.166, 7.903, 2.784], [0.106, 3.884, 3.647], [3.054, 4.478, 9.703], [1.373, 5.963, 4.032], [5.711, 2.132, 8.674], [0.31, 0.149, 1.86], [7.848, 7.051, 2.825], [7.216, 3.096, 3.087], [1.43, 1.811, 3.38], [4.054, 8.239, 4.367], [3.527, 2.309, 2.393]]}}, "run_times": ["melt and quenches on learned NEPs in LAMMPS, and an anneal on PET-MAD-S 1.6, 6 runs (100 atoms): 4,901 to 6,369 s each on 4 vCPUs (AMD EPYC).", "r²SCAN+rVV10 relaxation in VASP, 5 runs (100 atoms): 567 to 1,100 s each on 16 vCPUs (AMD EPYC).", "a step, with no result, 3 runs: 58 to 2,824 s each on 16 vCPUs (AMD EPYC).", "r²SCAN+rVV10 elastic constants in VASP, 4 runs (100 atoms): 664 to 1,003 s each on 16 vCPUs (AMD EPYC).", "HSE06 levels in VASP, 3 runs (100 atoms): 61 to 121 s each on 16 vCPUs (AMD EPYC, Intel Xeon).", "r²SCAN optical spectrum in VASP, 3 runs (100 atoms): 252 to 464 s each on 16 vCPUs (AMD EPYC)."]}